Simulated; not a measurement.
{"formula": "LaSF", "space_group": "P-6m2", "property": "refractive index and optical absorption", "method": {"name": "r²SCAN by independent particles, moved to HSE06's gap, without excitons, local fields, phonons or spin–orbit coupling", "program": "dft", "known_error": "In our tests on 54 crystals with direct gaps over 1.2 eV, it missed the refractive index measured below the gap by 3% on average, while Abbe numbers were about a quarter too high, and absorption near the edge was often only half the measured."}, "notes": ["r²SCAN misplaces the f levels of La, so the transitions from or to them are unreliable.", "The onsets share the error of HSE06's gap. In our tests on 150 semiconductors to which it gave 1 to 4 eV, HSE06 missed the measured gap by 0.3 eV on average, and was up to about 1 eV too narrow in ionic ones.", "The remaining notes are on the crystal's structure and ground state.", "The gap in r²SCAN is typically 20 to 30% too narrow, by our tests."], "caution": "Some of these results are doubtful; see the notes after them.", "structure": {"cell": {"a": 4.138, "c": 4.03}, "sites": [["La", "1a", 0, 0, 0], ["S", "1d", "1/3", "2/3", 0.5], ["F", "1e", "2/3", "1/3", 0]], "relaxed_in": "r²SCAN", "starting_structure": "a calculated one from the Alexandria database"}, "values": {"refractive_index_at_long_wavelengths": 2.25, "electronic_permittivity": 5.08, "refractive_index_at_589_nm": 2.37, "refractive_index_at_589_nm_by_polarisation": {"across c": 2.35, "along c": 2.42}, "birefringence_at_long_wavelengths": 0.064, "birefringence_at_589_nm": 0.068, "abbe_number": null, "onset_of_direct_absorption_at_1_per_μm_eV": 2.59, "onset_above_band_gap_eV": 0.03, "onset_of_direct_absorption_at_10_per_μm_eV": 3.94, "direct_absorption_at_589_nm_per_μm": 0, "efficiency_of_an_ideal_solar_cell_0.5_μm_thick_by_direct_absorption_percent": 10.3}, "measured": ["Measured on LaSF (tetragonal, PbFCl type, P4/nmm): refractive index 2.06 (least principal value, immersion).", "Measured on LaSF (P4/nmm): refractive index 2.06 (at 589 nm, middle principal value)."], "ground_state": {"method": "r²SCAN", "program": "dft", "energy_above_hull_meV_per_atom": 70, "magnetic_order": "none"}, "notes_on_the_results": {"notes": ["Every transition is moved up by 0.53 eV, which makes the least direct gap 2.56 eV, as in HSE06. That is also its band gap.", "The transition across r²SCAN's least direct gap, at Γ, is allowed: its Kane energy 2|p|²/m is 2.14 eV, as a mean over polarisations (2.3 across c and 1.9 along c). That is summed over the 3 transitions within about 0.03 eV of the lowest.", "The polarisations' onsets lie close together: their spread, from where one reaches 1 per μm to where all do, is 0.04 eV.", "Up to 10 eV, the mean ε₂, smoothed by 0.1 eV, has peaks of 5.1 at 5.2 eV and 10 at 7.2 eV.", "The mean index rises by 0.1526 from 656 to 486 nm, for an Abbe number of 9.0, which doesn't count, since the crystal absorbs at or near those wavelengths.", "Sunlight (AM1.5G) offers 5.5 mA/cm² above the band gap of 2.56 eV, of which a film 500 nm thick on a mirror, with no reflection at its front, absorbs 5.0. With only the radiative loss of a perfect absorber with that gap, a film's efficiency would be 10.3%.", "Spin–orbit coupling, which is left out, narrows the band gap by 0.05 eV, and may move the onsets by as much.", "The remaining notes are on the crystal's structure and ground state.", "The crystal lies 70 meV per atom above another structure of this formula, a measured one (COD 1521890) in space group P4/nmm."]}, "run_times": {"this_property": ["HSE06 single point (3 atoms, 6×6×6 k-mesh): 6 s on 16 vCPUs (AMD EPYC).", "r²SCAN single point with independent-particle optics (3 atoms, 7×7×7 k-mesh, 37 bands, k·p interpolation between the k-points): 17 s on 4 vCPUs (Intel Xeon).", "r²SCAN single point with independent-particle optics (3 atoms, 7×7×7 k-mesh, 1 k-point for the optics, 18 empty bands): 7 s on 4 vCPUs (Intel Xeon).", "Together these used 3.2 vCPU-minutes."]}}